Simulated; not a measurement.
{"formula": "GaAs", "crystal": "GaAs", "space_group": "F-43m", "property": "how much a point defect lowers the lattice thermal conductivity", "of": {"defect": "Fe between the atoms", "charge": 0, "unpaired_electrons": 2, "masses_amu": {"Fe": 55.8}, "1e20_per_cm3_as_percent_of_the_atoms": 0.23}, "series": ["Defects between the atoms in GaAs, at a charge of 0, as scatterers of heat", "Fe between the atoms in GaAs, at each charge, as a scatterer of heat", "Fe between the atoms in different crystals, at a charge of 0, as a scatterer of heat"], "method": {"programs": "VASP 6.6.1 for the forces, phono3py 4.13 for three-phonon scattering and the Boltzmann equation, FourPhonon 1.3 for four-phonon scattering, and our own scripts for the sum over the three lowest branches, isotope scattering (by Tamura's formula), relaxations, force constants and T-matrix", "steps": ["The defect's spin and starting structure were taken from a separate search of ours in VASP, among several structures. By that search's energies in r²SCAN, set against HSE06's band edges, this is its stable charge for Fermi levels from 1.03 to 1.36 eV above the valence-band top, in a gap of 1.36 eV.", "It was relaxed in r²SCAN in supercells of 64 and 216 sites, and from r²SCAN's structure in HSE06 and in PBEsol in 64, each at that method's own lattice constants, with its spin held. Since one k-point can distort a defect in the small supercell, r²SCAN relaxed it there with 4 symmetric ones, and the force that one alone then leaves was taken out of the other two methods' relaxations. Its distances and stretching constants are given for the large supercell in r²SCAN, and for the small one in the other two. ", "In each of those, force constants were calculated for the guest and its first neighbours, and for any far-moved or spin-bearing atoms and their neighbours, by moves of ±0.02 Å, with symmetry used for equivalent atoms. HSE06 and PBEsol take the change from the small supercell to the large one from r²SCAN. Further out, to about 11 Å, the change in the force constants comes from the defect's strain and the pure crystal's third-order constants.", "Each phonon's rate of scattering is the T-matrix's, which holds to all orders for one defect in an endless crystal (after Mingo and others, 2010). It's averaged over the defect's orientations, multiplied by the concentration, and added to the phonon's other rates. A rate that is given for a frequency is a weighted mean over the phonons within about 12% of it, each scaled to it as the fourth power (or within about 20% and as the square, for the pure crystal's). So near a sharp resonance it can be far from the rate at that very frequency. Mass and bonds interfere, so their separate parts don't add up to the whole. A resonance here is a frequency at which one scattering channel's phase shift rises through an odd multiple of π/2, where that channel scatters as strongly as it can. It may be sharp or very broad, and is counted only if the shift goes on by at least 0.1π before it falls back. The shifts are found with the crystal's spectrum smoothed over about 0.2% of its highest frequency, so a resonance that needs a sharper feature of that spectrum, such as a flat band's edge, isn't counted. In 200 tests on coarser grids of frequencies and wavevectors, 96% gave the same result within 3%. In the others the lowest resonance moved by up to 60%, or was found on only one grid.", "The pure crystal was relaxed in each method, at 0 K and with no thermal expansion. HSE06's was relaxed in r²SCAN with the hybrid's change in the forces and stress added, as found in a supercell of 64 atoms.", "Its harmonic force constants come from moving each atom by ±0.02 Å, in r²SCAN in a supercell of 216 atoms. HSE06's and PBEsol's are those, plus the method's own difference from r²SCAN in 64 atoms. Each supercell has one k-point, away from Γ, and a cutoff of 420 eV. The host's Ga has its d shell in the PAW core. The dipoles' long-range part has VASP's Born charges in PBEsol, and the electronic permittivity in r²SCAN from our DFT code. It's multiplied by 1.01 in HSE06 and 0.88 in PBEsol, as fitted to their distant force constants.", "Its third- and fourth-order constants were fitted to the forces in small, randomly shaken supercells, in r²SCAN and in PBEsol. HSE06 has no fit of its own. It takes r²SCAN's, with the third order multiplied by 1.03, the ratio of the two methods' cubic forces in one shaken supercell.", "The conductivity is the lattice's alone, with three-phonon, four-phonon and natural isotope scattering, and is a mean over directions unless one is named. Relaxation times were summed over a mesh of 29,791 wavevectors, except in the three lowest branches, which our own script summed over 6,000 distinct ones that crowd towards Γ. There the three- and four-phonon rates are interpolated, with the three-phonon ones near Γ calculated on meshes two and four times as fine. For longer waves than were calculated, both are taken to fall as the square of the frequency. What the full solution of the Boltzmann equation adds to the relaxation times' result was taken from a mesh of 9,261 wavevectors, and the tunnelling between branches was added."], "known_error": "This method missed our pass mark against measurements at 300 K. For 11 impurities that give few free carriers, r²SCAN's added thermal resistivity is typically off by a factor of 1.6, either way, where the mark was 1.5. The worst three are off by 2.5 to 3, and the conductivity itself typically by 22%. Of 21 pairs of their samples that differ clearly, 15 are in the right order. A twelfth impurity gave no result. No interstitial is in that check. The change in the force constants is cut off beyond the nearest atoms, in every method alike. Against r²SCAN's own forces for a frozen sound wave, on ten dopants, that put the bonds' part of the scattering off by about 10% in the middle of the acoustic band, and by a typical factor of 1.5 (2.7 at worst) at the lowest frequencies tested, either way. Against published calculations of 12 defects, r²SCAN's added resistivity is within 40% for nine. For three shallow dopants it's about two to four times smaller than theirs, which we haven't explained."}, "results": {"r²SCAN": {"mean_conductivity_at_300_K_W_per_m_K": {"pure": 43.2, "1e17 per cm³": 43.1, "1e18 per cm³": 42.8, "1e19 per cm³": 40.3, "1e20 per cm³": 28.3, "1e21 per cm³": 13.0}, "defects_per_cm3_that_lower_it_by": {"a tenth": 1.6e+19, "half": 2.5e+20}, "with_1e20_defects_per_cm3": {"fall_at_300_K_percent": 35, "added_thermal_resistivity_at_300_K_m_K_per_kW": 12, "conductivity_at_300_K_with_part_of_the_scattering_W_per_m_K": {"the change of the bonds alone, as if the guest had no mass": 31.0}, "other_conductivities_W_per_m_K": {"at 200 K": {"pure": 70.5, "with_defects": 39.9}, "at 400 K": {"pure": 30.7, "with_defects": 22.0}, "at 600 K": {"pure": 19.0, "with_defects": 15.1}, "with boundaries that limit free paths to 20 nm, at 300 K": {"pure": 7.19, "with_defects": 5.76}, "with boundaries that limit free paths to 100 nm, at 300 K": {"pure": 16.6, "with_defects": 11.4}, "with boundaries that limit free paths to 1000 nm, at 300 K": {"pure": 31.2, "with_defects": 19.4}}, "below_which_half_of_the_heat_is_carried_by_relaxation_times_at_300_K": {"frequency_THz": {"pure": 1.8}, "free_path_nm": {"pure": 190}}, "mean_scattering_rates_of_phonons_at_300_K_per_ns": {"0.5 THz": {"by_the_defects": 0.033, "by_their_bonds_alone": 0.025, "in_the_pure_crystal": 2.2}, "1 THz": {"by_the_defects": 0.71, "by_their_bonds_alone": 0.49, "in_the_pure_crystal": 4.8}, "1.5 THz": {"by_the_defects": 6.8, "by_their_bonds_alone": 4.5, "in_the_pure_crystal": 9.0}, "2 THz": {"by_the_defects": 51, "by_their_bonds_alone": 34, "in_the_pure_crystal": 30}, "3 THz": {"by_the_defects": 44, "by_their_bonds_alone": 30, "in_the_pure_crystal": 49}, "4 THz": {"by_the_defects": 8.4, "by_their_bonds_alone": 7.2, "in_the_pure_crystal": 85}}}, "lowest_resonance": {"frequency_THz": 3.5}, "the_guest's_neighbours": [{"to": "4 Ga", "distance_Å": 2.5, "stretching_constant_eV_per_Å2": 2.7}, {"to": "6 As", "distance_Å": 2.86, "stretching_constant_eV_per_Å2": 0.9}], "principal_stiffnesses_against_moving_that_atom_alone_eV_per_Å2": {"Fe": [3.1, 3.1, 3.1]}}, "HSE06": {"mean_conductivity_at_300_K_W_per_m_K": {"pure": 46.9, "1e17 per cm³": 46.9, "1e18 per cm³": 46.6, "1e19 per cm³": 44.3, "1e20 per cm³": 32.2, "1e21 per cm³": 15.1}, "defects_per_cm3_that_lower_it_by": {"a tenth": 2e+19, "half": 2.9e+20}, "with_1e20_defects_per_cm3": {"fall_at_300_K_percent": 31, "added_thermal_resistivity_at_300_K_m_K_per_kW": 9.7, "conductivity_at_300_K_with_part_of_the_scattering_W_per_m_K": {"the change of the bonds alone, as if the guest had no mass": 35.1}, "other_conductivities_W_per_m_K": {"at 200 K": {"pure": 76.5, "with_defects": 45.9}, "at 400 K": {"pure": 33.4, "with_defects": 25.0}, "at 600 K": {"pure": 20.8, "with_defects": 17.0}, "with boundaries that limit free paths to 20 nm, at 300 K": {"pure": 7.42, "with_defects": 6.15}, "with boundaries that limit free paths to 100 nm, at 300 K": {"pure": 17.3, "with_defects": 12.5}, "with boundaries that limit free paths to 1000 nm, at 300 K": {"pure": 33.3, "with_defects": 22.0}}, "below_which_half_of_the_heat_is_carried_by_relaxation_times_at_300_K": {"frequency_THz": {"pure": 1.8}, "free_path_nm": {"pure": 220}}, "mean_scattering_rates_of_phonons_at_300_K_per_ns": {"0.5 THz": {"by_the_defects": 0.026, "by_their_bonds_alone": 0.018, "in_the_pure_crystal": 1.9}, "1 THz": {"by_the_defects": 0.53, "by_their_bonds_alone": 0.33, "in_the_pure_crystal": 4.4}, "1.5 THz": {"by_the_defects": 4.6, "by_their_bonds_alone": 2.7, "in_the_pure_crystal": 7.9}, "2 THz": {"by_the_defects": 31, "by_their_bonds_alone": 22, "in_the_pure_crystal": 27}, "3 THz": {"by_the_defects": 36, "by_their_bonds_alone": 31, "in_the_pure_crystal": 50}, "4 THz": {"by_the_defects": 10, "by_their_bonds_alone": 6.8, "in_the_pure_crystal": 70}}}, "lowest_resonance": {"frequency_THz": 3.6}, "the_guest's_neighbours": [{"to": "4 Ga", "distance_Å": 2.5, "stretching_constant_eV_per_Å2": 2.5}, {"to": "6 As", "distance_Å": 2.85, "stretching_constant_eV_per_Å2": 1.1}], "principal_stiffnesses_against_moving_that_atom_alone_eV_per_Å2": {"Fe": [3.3, 3.3, 3.3]}}, "PBEsol": {"mean_conductivity_at_300_K_W_per_m_K": {"pure": 36.9, "1e17 per cm³": 36.9, "1e18 per cm³": 36.5, "1e19 per cm³": 33.5, "1e20 per cm³": 23.0, "1e21 per cm³": 11.0}, "defects_per_cm3_that_lower_it_by": {"a tenth": 1.1e+19, "half": 2.2e+20}, "with_1e20_defects_per_cm3": {"fall_at_300_K_percent": 38, "added_thermal_resistivity_at_300_K_m_K_per_kW": 16, "conductivity_at_300_K_with_part_of_the_scattering_W_per_m_K": {"the change of the bonds alone, as if the guest had no mass": 24.9}, "other_conductivities_W_per_m_K": {"at 200 K": {"pure": 61.0, "with_defects": 32.8}, "at 400 K": {"pure": 26.2, "with_defects": 17.9}, "at 600 K": {"pure": 16.1, "with_defects": 12.3}, "with boundaries that limit free paths to 20 nm, at 300 K": {"pure": 6.14, "with_defects": 4.84}, "with boundaries that limit free paths to 100 nm, at 300 K": {"pure": 13.6, "with_defects": 9.03}, "with boundaries that limit free paths to 1000 nm, at 300 K": {"pure": 25.8, "with_defects": 15.1}}, "below_which_half_of_the_heat_is_carried_by_relaxation_times_at_300_K": {"frequency_THz": {"pure": 1.6}, "free_path_nm": {"pure": 250}}, "mean_scattering_rates_of_phonons_at_300_K_per_ns": {"0.5 THz": {"by_the_defects": 0.064, "by_their_bonds_alone": 0.054, "in_the_pure_crystal": 1.9}, "1 THz": {"by_the_defects": 1.6, "by_their_bonds_alone": 1.2, "in_the_pure_crystal": 5.0}, "1.5 THz": {"by_the_defects": 26, "by_their_bonds_alone": 19, "in_the_pure_crystal": 11}, "2 THz": {"by_the_defects": 91, "by_their_bonds_alone": 69, "in_the_pure_crystal": 44}, "3 THz": {"by_the_defects": 56, "by_their_bonds_alone": 44, "in_the_pure_crystal": 70}, "4 THz": {"by_the_defects": 7.3, "by_their_bonds_alone": 8.1, "in_the_pure_crystal": 130}}}, "lowest_resonance": {"frequency_THz": 3.2}, "the_guest's_neighbours": [{"to": "4 Ga", "distance_Å": 2.51, "stretching_constant_eV_per_Å2": 2.6}, {"to": "6 As", "distance_Å": 2.85, "stretching_constant_eV_per_Å2": 0.6}], "principal_stiffnesses_against_moving_that_atom_alone_eV_per_Å2": {"Fe": [2.8, 2.8, 2.8]}}}, "agreement": "At 300 K, 1e20 of these defects per cm³ lower the mean conductivity by 35% in r²SCAN, 31% in HSE06 and 38% in PBEsol. So the methods roughly agree on the added resistivity, whose largest value is 1.69 times the smallest. The lowest resonance is at 3.5 THz in r²SCAN, 3.6 THz in HSE06 and 3.2 THz in PBEsol.", "structure": {"host": {"cell_in_Å": {"r²SCAN": {"a": 5.672}, "HSE06": {"a": 5.667}, "PBEsol": {"a": 5.683}}, "sites_in_r²SCAN": [["Ga", "4a", 0.0, 0.0, 0.0], ["As", "4c", 0.25, 0.25, 0.25]], "starting_structure": "a measured one from the Crystallography Open Database"}, "the_guest's_place_in_r²SCAN_as_fractions_of_the_cell": [0.25, 0.25, 0.75], "nearby_atoms_in_r²SCAN_in_Å_from_the_guest_with_x_along_a_and_y_in_the_plane_of_a_and_b": [["Fe", 0.0, 0.0, 0.0], ["Ga", -1.44, -1.44, 1.44], ["Ga", 1.44, 1.44, 1.44], ["Ga", -1.44, 1.44, -1.44], ["Ga", 1.44, -1.44, -1.44], ["As", 0.0, 0.0, 2.86], ["As", -2.86, 0.0, 0.0], ["As", 0.0, 2.86, 0.0], ["As", 0.0, -2.86, 0.0], ["As", 2.86, 0.0, 0.0], ["As", 0.0, 0.0, -2.86]]}, "notes": {"on all the methods": ["These values are for this defect alone, spread at random, with no clusters or precipitates. The higher concentrations may be far more than the crystal can dissolve.", "Scattering by the defect's spin, or by its hopping between equivalent distortions, is left out.", "Spin–orbit coupling is left out.", "In r²SCAN, the added resistivity at 1e20 per cm³ changes by 0.99% without the finest mesh of wavevectors, by relaxation times.", "The pure crystal's own force constants and scattering rates were calculated once beforehand, in 113 core-hours, which the runs below leave out."], "on r²SCAN": ["Left free, it lost some of the symmetry of r²SCAN's structure in the small supercell, but gained under 1 meV by that. The single k-point lacks that symmetry too and is the likely cause, so it was relaxed again with the symmetry held, and that is the structure used."], "on HSE06": ["Left free, it lost some of the symmetry of r²SCAN's structure in the small supercell, but gained under 1 meV by that. The single k-point lacks that symmetry too and is the likely cause, so it was relaxed again with the symmetry held, and that is the structure used."], "on PBEsol": ["Left free, it lost some of the symmetry of r²SCAN's structure in the small supercell, but gained under 1 meV by that. The single k-point lacks that symmetry too and is the likely cause, so it was relaxed again with the symmetry held, and that is the structure used."]}, "run_times": ["r²SCAN relaxation in VASP, 3 runs (65 to 217 atoms): 1,072 to 1,983 s each on 32 vCPUs (AMD EPYC, Intel Xeon).", "r²SCAN relaxation in VASP (65 atoms): 192 s on 16 vCPUs (Intel Xeon).", "r²SCAN force constants in VASP (65 atoms): 1,168 s on 16 vCPUs (Intel Xeon).", "the change in the force constants, and the supercell's stability, 4 runs: 2 to 3 s each on 4 vCPUs (AMD EPYC, Intel Xeon).", "r²SCAN force constants in VASP, 3 runs (217 atoms): 2,201 to 4,616 s each on 32 vCPUs (AMD EPYC, Intel Xeon).", "the T-matrix, and the Boltzmann equation in phono3py, 3 runs: 270 to 303 s each on 16 vCPUs (Intel Xeon).", "the scattering's phase shifts, for any resonances, 3 runs: 92 to 97 s each on 16 vCPUs (AMD EPYC).", "HSE06 relaxation in VASP, 2 runs (65 atoms): 1,043 to 1,060 s each on 16 vCPUs (Intel Xeon).", "HSE06 single point, with the orbitals' phases, in VASP (65 atoms): 591 s on 16 vCPUs (Intel Xeon).", "HSE06 force constants in VASP, 3 runs (65 atoms): 2,102 to 2,475 s each on 16 vCPUs (AMD EPYC, Intel Xeon).", "PBEsol relaxation in VASP, 2 runs (65 atoms): 161 to 174 s each on 16 vCPUs (AMD EPYC, Intel Xeon).", "PBEsol force constants in VASP (65 atoms): 522 s on 16 vCPUs (AMD EPYC)."]}